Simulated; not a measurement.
{"formula": "CaAg2Ga5", "space_group": "Immm", "property": "relaxed structure and formation energy", "method": {"name": "r²SCAN", "program": "dft", "known_error": "On alloys and other crystals with few anions or none in our tests, it missed measured formation enthalpies by 0.05 eV per atom and volumes by 1.5% on average. Its competing phases and elements may have used any of our builds. Put on one zero, their energies agreed within 0.13 meV per atom in nine of ten, but about one magnetic run in fifty ended in another state."}, "notes": ["A learned potential took the relaxation's first steps, and DFT finished it. No distortion of lower symmetry was looked for, except any that an order of spins or orbitals brings, so the crystal may be unstable against one.", "The hull is built from a list of measured and predicted phases of these elements, in the same method. Most of those were relaxed by a learned potential and then loosely by DFT, which in a few left the potential's cell as it was.", "In our tests the cohesive energies of 22 transition metals missed by 0.4 eV per atom on average, and a compound carries its elements' errors in proportion.", "The states at the Fermi level are averaged over about 0.1 eV.", "A label such as Ga1 counts that element's sites, in the structure's order.", "The formation energy is relative to fcc Ca, fcc Ag and α-Ga.", "Our list of phases has no other structure of this formula, so none was compared."], "values": {"formation_energy_eV_per_atom": -0.179, "energy_above_hull_meV_per_atom": 90, "cohesive_energy_eV_per_atom": 2.93, "band_gap_eV": 0.0, "states_at_fermi_level_per_eV_per_atom": 0.25, "unenhanced_sommerfeld_coefficient_mJ_per_K2_per_mol_of_atoms": 0.59, "density_g_per_cm3": 6.47, "volume_Å3_per_atom": 19.38, "magnetic_order": "none", "dimensions_of_bonding": 3, "is_polar": false, "nearest_neighbours_Å": {"Ag–Ga": 2.57, "Ca–Ag": 3.25}, "neighbours": {"Ca": "4 Ag at 3.25 Å and 10 Ga (8 at 3.33 and 2 at 3.64 Å)", "Ag": "7 Ga (2 at 2.57, 1 at 2.76 and 4 at 2.79 Å) and 2 Ca at 3.25 Å", "Ga1": "2 Ag at 2.76 Å, 8 Ga at 2.78 Å and 2 Ca at 3.64 Å", "Ga2": "3 Ag (1 at 2.57 and 2 at 2.79 Å), 4 Ga (1 at 2.72, 1 at 2.74 and 2 at 2.78 Å) and 2 Ca at 3.33 Å"}, "lowest_mixture_of_other_formulas": [{"formula": "CaGa4", "space_group": "I4/mmm", "share_of_atoms": 0.625, "formation_energy_eV_per_atom": -0.422, "structure_is_from": "the Materials Project"}, {"formula": "Ag3Ga", "space_group": "R3", "share_of_atoms": 0.333, "formation_energy_eV_per_atom": -0.014, "structure_is_by_analogy": true}, {"formula": "Ga", "share_of_atoms": 0.042}], "energy_above_that_mixture_meV_per_atom": 90}, "structure": {"cell": {"a": 4.002, "b": 7.271, "c": 10.656}, "sites": [["Ca", "2a", 0, 0, 0], ["Ag", "4j", 0.5, 0, 0.2408], ["Ga", "2d", 0.5, 0, 0.5], ["Ga", "8l", 0, 0.187, 0.3715]], "relaxed_in": "r²SCAN", "before_relaxation": {"source": "a calculated one from the Alexandria database", "space_group": "Immm", "cell": {"a": 4.047, "b": 7.499, "c": 10.603}, "sites": [["Ca", "2a", 0, 0, 0], ["Ag", "4j", 0.5, 0, 0.2404], ["Ga", "2d", 0.5, 0, 0.5], ["Ga", "8l", 0, 0.1898, 0.3687]]}}, "notes_on_the_results": {"notes": ["No moments survive from a start with parallel spins."]}, "run_times": {"relaxation_and_ground_state": ["The learned potential PET-MAD, first guess at the structure, which DFT may not use (8 atoms): 17 s on 4 vCPUs (Intel Xeon).", "r²SCAN single point, 4 runs (8 atoms): from 11 s (72 k-points, spin-polarised) to 24 s (288 k-points, spin-polarised, light settings) on 4 vCPUs (Intel Xeon), summing to 66 s.", "r²SCAN relaxation, 2 runs (8 atoms): 21 s (540 k-points, 5 steps) and 30 s (288 k-points, 7 steps) on 16 vCPUs (Intel Xeon).", "r²SCAN single point with band energies (8 atoms, 288 k-points, bands at 244 k-points): 16 s on 16 vCPUs (Intel Xeon).", "Together these used 23 vCPU-minutes."]}}